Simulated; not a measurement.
{"formula": "MnRuPtZn", "space_group": "F-43m", "property": "plasma frequency and Fermi velocity", "method": {"name": "r²SCAN", "program": "The DFT code and BoltzTraP2 26.3.1", "known_error": "In our tests on 28 metals, its plasma frequencies missed the measured ones by 13% in the median and were mostly too high, most of all in the magnets Fe and FeSn, at 1.7 and 2.6 times the measured."}, "notes": ["BoltzTraP2 interpolated the bands from 213 irreducible k-points. The sums over the Fermi surface are at 300 K, without spin–orbit coupling, averaged over magnetic domains. The plasma frequency is Drude's, unscreened. All electrons are taken to have one mean free path λ, which isn't calculated. Correlations that make electrons heavier are left out.", "These are the figures of the magnetic order that is given, and can change much with that order.", "The remaining notes are on the crystal's structure and ground state.", "r²SCAN can give a metal moments that are too large, or that the real one lacks, and can choose the wrong order."], "values": {"plasma_frequency_eV": 3.4, "rms_fermi_velocity_1e5_m_per_s": 3.33, "resistivity_times_mean_free_path_1e-16_ohm_m2": 15.2}, "structure": {"cell": {"a": 6.042}, "sites": [["Mn", "4a", 0, 0, 0], ["Ru", "4c", 0.25, 0.25, 0.25], ["Pt", "4d", 0.75, 0.75, 0.75], ["Zn", "4b", 0.5, 0.5, 0.5]], "relaxed_in": "r²SCAN", "starting_structure": "a calculated one from the Alexandria database"}, "ground_state": {"method": "r²SCAN", "program": "dft", "energy_above_hull_meV_per_atom": 81, "magnetic_order": "antiferromagnetic"}, "notes_on_the_results": {"notes": ["On their own k-mesh, these sums have 0.55 states per eV and atom at the Fermi level."]}, "run_times": {"this_property": ["r²SCAN single point with band energies, 3 runs (8 atoms, 864 k-points, spin-polarised): from 15 s (bands at 98 k-points) to 44 s (bands at 320 k-points) on 16 vCPUs, summing to 74 s.", "BoltzTraP2, band interpolation and Boltzmann transport, 2 runs (8 atoms, 14 bands): 10 s (98 irreducible k-points) and 13 s (213 irreducible k-points) on 4 vCPUs (AMD EPYC).", "Together these used 21 vCPU-minutes."]}}